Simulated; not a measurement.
{"formula": "CrNi2Pd6", "space_group": "C2/m", "property": "magnetocrystalline anisotropy and orbital moments", "method": {"name": "r²SCAN with spin–orbit coupling, in the projected form, by second variation, summed by tetrahedra, without the spins' canting", "program": "dft", "known_error": "On 20 ferromagnetic metals in our tests, given their measured structures and orders, it had the measured easy direction for 16 and the anisotropy constant within a factor of two for 10, but another order can reverse its sign. r²SCAN has no unique form for spins that can tilt. On 60 random magnets with small cells, in the DFT code but with smearing, older PAW data and coarser k-meshes, the spin–orbit part in its multicollinear form, which we trust less, differed from the projected form's by a median of 21%, and had the other sign for 6."}, "notes": ["These values belong to the calculated collinear order, which may well not be the real one, and another order would have others.", "The anisotropy is for 0 K, and includes the dipolar energy. We haven't tested the orbital moments against measurements.", "An element's sites are numbered as they come in the structure.", "The remaining notes are on the crystal's structure and ground state.", "r²SCAN puts the magnetic metals Cr, Fe and Co too low in energy beside many of their compounds, so one that has been made can seem unstable, most of all where that element is among its competing phases.", "r²SCAN can give a metal moments that are too large, or that the real one lacks, and can choose the wrong order."], "caution": "The crystal's structure or ground state is in some doubt; see the notes after the results.", "values": {"anisotropy_constant_MJ_per_m3": 0.37, "anisotropy_energy_meV_per_magnetic_atom": 0.098, "easy_axis": "b", "hard_axis": "[1 0 −0.47]", "direction_is_clear_of_the_k_point_error": true, "spin_magnetisation_T": 0.06, "orbital_moments_μB": {"spins along b": {"Cr": 0.023, "Ni": 0.079, "Pd1": 0.026, "Pd2": 0.019, "Pd3": 0.019}, "spins along [0.61 0 1]": {"Cr": 0.026, "Ni": 0.079, "Pd1": 0.019, "Pd2": 0.018, "Pd3": 0.024}}}, "structure": {"cell": {"a": 8.444, "b": 3.906, "c": 7.995, "beta": 106.23}, "sites": [["Cr", "2a", 0, 0, 0], ["Ni", "4i", 0.3274, 0, 0.771], ["Pd", "4i", 0.0025, 0, 0.3234], ["Pd", "4i", 0.333, 0, 0.4443], ["Pd", "4i", 0.3373, 0, 0.1032]], "relaxed_in": "r²SCAN", "starting_structure": "a calculated one from the Alexandria database"}, "ground_state": {"method": "r²SCAN", "program": "dft", "energy_above_hull_meV_per_atom": 52, "magnetic_order": "ferrimagnetic", "kind_of_order_is_decided_in_this_method": false}, "notes_on_the_results": {"notes": ["In the calculated order, spins are opposed in all of the Cr–Ni pairs at 2.79 Å and in all at 3.72 Å. The real crystal's pattern can be another.", "Spin–orbit coupling is added to the collinear state by second variation. In r²SCAN the spin moments within atomic spheres are Cr 3.15, Ni −1.12, Pd1 −0.13, Pd2 −0.17, Pd3 −0.09 μB. The magnetic atoms are taken to be those of Cr and Ni.", "The easiest direction is b. Spins along [0.61 0 1] cost 0.098 meV per magnetic atom more, and along [1 0 −0.47], the hardest, 0.125. The barrier between the first two is K = 0.373 MJ/m³, to within about 0.008 from the k-points and how they are summed.", "In meV per magnetic atom, the energy along [0.61 0 1] less that along b is made of +0.087 from spin–orbit coupling in second variation with smearing, −0.002 from removing the smearing and +0.013 from the dipolar fields between the atoms (without a sample's shape). Half the change in each element's spin–orbit energy is Cr +0.027, Ni −0.026, Pd +0.086. That splits what two elements cause together equally between them, and would add up to the first part if second order were exact.", "Orbital moments are means over a site's atoms, projected on orthogonalised (Löwdin) atomic orbitals, in second variation, and positive where parallel to the atom's spin.", "The anisotropy field 2|K|/M would be 16.9 T and the hardness 12.36, but no field, magnetic hardness or energy product is given as a value where μ₀M is under 0.2 T.", "The dipolar part is summed over the spin density of the run without spin–orbit coupling. It leaves out each atom's field on itself, taking an atom to be all the points that lie nearest to it.", "In its projected form, r²SCAN sees the spin density only along the direction that is being tested, so a tilt of the spins away from that direction has no exchange field. Symmetry lets the spins cant when they lie along some of these directions. The projected form leaves out the energy of that canting, which can exceed the whole anisotropy, and reverse its sign.", "The finest k-mesh has 2,400 points. The directions' energies are summed on it by tetrahedra, which have no smearing but converge more slowly with the k-mesh. The density, the spin and orbital moments and the elements' shares have a Gaussian smearing of 0.1 eV. The PAW data and the cutoff, of 528 eV, are the defaults of the DFT code.", "The remaining notes are on the crystal's structure and ground state.", "The magnetic order is undecided, since the lowest states are too close to rank with confidence."]}, "run_times": {"this_property": ["r²SCAN single point (9 atoms, 300 k-points, spin-polarised): 64 s on 8 vCPUs (Intel Xeon).", "NumPy and SciPy, dipolar sum over the spin density: 10 s on 8 vCPUs (Intel Xeon).", "r²SCAN single point with force-theorem magnetic anisotropy, continued from the converged state, 2 runs (9 atoms, 300 k-points, spin-polarised): 2.2 min and 8.4 min (2,400-point k-mesh for the non-self-consistent bands) on 8 vCPUs (Intel Xeon).", "Together these used 95 vCPU-minutes."]}}